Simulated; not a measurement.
{"material": "Sr₀.₅Pb₀.₅Zr₀.₇₅Sn₀.₂₅O₃/KNbO₃ on KNbO₃(001)", "family": "junctions of perovskite oxides", "design": {"substrate": "KNbO3", "face": "001", "first": "Sr0.5Pb0.5Zr0.75Sn0.25O3", "second": "KNbO3"}, "junction": "Sr₀.₅Pb₀.₅Zr₀.₇₅Sn₀.₂₅O₃/KNbO₃ on KNbO₃(001)", "structure": "perovskite", "substrate": "KNbO₃", "face": "(001)", "method": {"program": "dft", "version": "0.2.0 for most permittivities and relaxations of superlattices", "settings": "PAW at 520 eV. Each layer is relaxed in r²SCAN as a strained bulk crystal. Its band edges are those of a dielectric-dependent hybrid, which is PBE0 with its share of exact exchange set once to the inverse of the layer's electronic permittivity in r²SCAN. r²SCAN adds the shifts from a finer k-mesh and from spin–orbit coupling. The potentials at the atoms of an r²SCAN superlattice line up the two layers, whose middles are held while the interfaces relax, and the barriers are the mean of its two interfaces'."}, "check_against_measurements": {"summary": "The barrier for holes was compared with five measured junctions (Schafranek et al., 2011; Treske et al., 2015; Baniecki et al., 2017; Kim et al., 2019; Hoffmann et al., 2026), which are too few for a verdict. Two of the five are photoemission values that their authors think 0.3 and 0.4 eV too small, and two more junctions were left out since laboratories disagree. Its mean error was 0.58 eV in a value, more than the measured values' mean size of 0.34 eV, and 0.43 eV in a change between two junctions, which beats predicting no change (0.73 eV) only through one of the five. Two barriers calculated as 1.1 eV were measured as 0.16 and 0.30 eV, and one calculated as −0.54 eV as 0.15 eV. HSE06, which hadn't been chosen beforehand, did better on the same five, with 0.37 eV in a value and 0.16 eV in a change. The barrier for electrons did worse than predicting no change, with a mean error of 1.2 eV on six junctions, whose values were derived from valence offsets and gaps, or from tunnelling fits that their authors call underestimates (Kim et al., 2017 and 2019; Cho et al., 2021). Alloys and the gaps are unchecked.", "properties": {"barrier for holes": {"bar": "missed, with too few cases, an error in a change of 0.43 eV, against a bar of 0.35 and 0.73 for predicting no change, and an error in a value of 0.58 eV, against a bar of 0.17", "least_change_taken_as_resolved": "0.75 eV"}}, "failed": {"barrier for electrons": "an error in a change of 0.83 eV, against a bar of 0.13 and 0.27 for predicting no change"}}, "warnings": "An alloy is one small ordered cell, the interfaces are undoped, and the atoms don't vibrate. Whether a layer could be grown, or would relax its strain, separate or take another structure, is untested. Each bulk layer keeps a centre of inversion, so a ferroelectric is calculated unpolarised. The superlattice's free planes can polarise. In five junctions with a titanate, barring their moves in the plane changed the r²SCAN line-up by up to 0.05 eV. Relaxed in the DFT code's r²SCAN, eleven alloys' lattice constants lay from 0.1% below to 0.8% above the interpolated ones, so an alloy's strains can be out by that much. Two B cations in equal amounts are in rock-salt order, whose gap may be far from a random alloy's. The layers share an AO plane at one interface and a BO₂ plane at the other, and the barriers are the mean of the two. Those planes leave no charge even where the cations' valences differ, so any electron gas is left out.", "definitions": "The barrier for electrons is the second layer's conduction edge less the first's, and that for holes is the first's valence edge less the second's. Of the four methods, the last is the result, and the only one that the check against measurements speaks of. The substrate only sets the lattice in the plane. Strain is positive under tension, against a lattice that in an alloy is interpolated linearly between calculated ones.", "barriers_from_the_first_layer_into_the_second_eV": {"r²SCAN": {"electrons": -2.45, "holes": 0.703}, "HSE06": {"electrons": -2.458, "holes": 0.943}, "dielectric-dependent hybrid": {"electrons": -2.504, "holes": 0.745}, "that hybrid with spin–orbit coupling": {"electrons": -1.89, "holes": 0.744}}, "calculated_alignment": "staggered (type II)", "layers": [{"material": "Sr₀.₅Pb₀.₅Zr₀.₇₅Sn₀.₂₅O₃", "is_an_ordered_model_of_an_alloy": true, "strains_along_the_cell_vectors_in_the_plane_percent": [-2.67, -2.67], "principal_strains_in_the_plane_percent": [-2.67, -2.67], "strain_along_the_growth_percent": 2.75, "mean_bonds_A": {"Zr–O": 2.083, "Sn–O": 2.053}, "mean_B_O_B_angles_degrees": {"in the plane": 154.0, "across the plane": 167.0}, "electronic_permittivity_r2scan": 4.94, "share_of_exact_exchange": 0.202, "orbitals_of_the_edges_r2scan": {"valence": {"O 2p": 0.74, "Pb 6s": 0.246, "Pb 6p": 0.005}, "conduction": {"O 2s": 0.078, "O 2p": 0.079, "Zr 5s": 0.01, "Zr 4d": 0.289, "Sn 5s": 0.053, "Pb 6p": 0.482}}, "gap_eV": {"r²SCAN": 3.695, "HSE06": 4.343, "dielectric-dependent hybrid": 4.693, "that hybrid with spin–orbit coupling": 4.035}, "structure_before_relaxing_A": {"symbols": ["O", "O", "O", "O", "O", "O", "O", "O", "O", "O", "O", "O", "Zr", "Zr", "Zr", "Sn", "Sr", "Pb", "Sr", "Pb"], "cell": [[5.652, 0.0, 0.0], [0.0, 5.652, 0.0], [0.0, 0.0, 8.346391]], "positions": [[1.2717, 1.5543, -0.208668], [4.0977, 1.2717, 0.208668], [1.5543, 4.3803, -0.208668], [4.3803, 4.0977, 0.208668], [0.282588, 0.0, 2.086598], [2.543412, 2.826, 2.086598], [1.5543, 1.2717, 4.381864], [4.3803, 1.5543, 3.964527], [1.2717, 4.0977, 4.381864], [4.0977, 4.3803, 3.964527], [-0.282588, 0.0, 6.259794], [3.108588, 2.826, 6.259794], [0.0, 0.0, 0.0], [2.826, 2.826, 0.0], [0.0, 0.0, 4.173196], [2.826, 2.826, 4.173196], [2.826, 0.0, 2.086598], [0.0, 2.826, 2.086598], [2.826, 0.0, 6.259794], [0.0, 2.826, 6.259794]]}, "structure_after_relaxing_A": {"symbols": ["O", "O", "O", "O", "O", "O", "O", "O", "O", "O", "O", "O", "Zr", "Zr", "Zr", "Sn", "Sr", "Pb", "Sr", "Pb"], "cell": [[5.652, 0.0, 0.0], [0.0, 5.652, 0.0], [-0.044651, -0.047069, 8.438176]], "positions": [[1.016336, 1.718803, 8.428944], [3.87718, 1.052928, 0.17252], [1.730169, 4.552003, 8.265656], [4.591013, 3.886128, 0.009232], [0.147189, -0.185934, 2.106815], [2.61647, 2.956091, 2.117606], [1.693337, 1.111969, 4.226706], [4.440824, 1.637344, 4.001085], [1.166525, 3.967587, 4.437091], [3.914012, 4.492962, 4.21147], [5.460159, 0.138865, 6.331361], [2.990879, 2.64884, 6.32057], [0.0, -0.0, 0.0], [2.826, 2.826, -0.0], [-0.022326, -0.023534, 4.219088], [2.803674, 2.802466, 4.219088], [2.803282, -0.016103, 2.160683], [0.067228, 2.884008, 2.090984], [2.804067, -0.030966, 6.277493], [-0.111879, 2.720923, 6.347192]]}}, {"material": "KNbO₃", "is_an_ordered_model_of_an_alloy": false, "strains_along_the_cell_vectors_in_the_plane_percent": [0.0, 0.0], "principal_strains_in_the_plane_percent": [0.0, 0.0], "strain_along_the_growth_percent": 0.0, "mean_bonds_A": {"Nb–O": 1.998}, "mean_B_O_B_angles_degrees": {"in the plane": 180.0, "across the plane": 180.0}, "electronic_permittivity_r2scan": 5.73, "share_of_exact_exchange": 0.174, "orbitals_of_the_edges_r2scan": {"valence": {"O 2p": 1.0}, "conduction": {"Nb 4d": 1.0}}, "gap_eV": {"r²SCAN": 1.947, "HSE06": 2.828, "dielectric-dependent hybrid": 2.934, "that hybrid with spin–orbit coupling": 2.889}, "structure_before_relaxing_A": {"symbols": ["O", "O", "O", "O", "O", "O", "O", "O", "O", "O", "O", "O", "Nb", "Nb", "Nb", "Nb", "K", "K", "K", "K"], "cell": [[5.652, 0.0, 0.0], [0.0, 5.652, 0.0], [0.0, 0.0, 7.992]], "positions": [[1.2717, 1.5543, -0.199828], [4.0977, 1.2717, 0.199828], [1.5543, 4.3803, -0.199828], [4.3803, 4.0977, 0.199828], [0.28256, 0.0, 1.998], [2.54344, 2.826, 1.998], [1.2717, 1.5543, 4.195828], [4.0977, 1.2717, 3.796172], [1.5543, 4.3803, 4.195828], [4.3803, 4.0977, 3.796172], [-0.28256, 0.0, 5.994], [3.10856, 2.826, 5.994], [0.0, 0.0, 0.0], [2.826, 2.826, 0.0], [0.0, 0.0, 3.996], [2.826, 2.826, 3.996], [2.826, 0.0, 1.998], [0.0, 2.826, 1.998], [2.826, 0.0, 5.994], [0.0, 2.826, 5.994]]}, "structure_after_relaxing_A": {"symbols": ["O", "O", "O", "O", "O", "O", "O", "O", "O", "O", "O", "O", "Nb", "Nb", "Nb", "Nb", "K", "K", "K", "K"], "cell": [[5.652, 0.0, 0.0], [0.0, 5.652, 0.0], [0.0, 0.0, 7.992261]], "positions": [[1.413109, 1.412932, 7.992041], [4.239109, 1.413068, 0.00022], [1.412891, 4.238932, 7.992041], [4.238891, 4.239068, 0.00022], [-0.000508, -0.000347, 1.998065], [2.826508, 2.825653, 1.998065], [1.413109, 1.412932, 3.99635], [4.239109, 1.413068, 3.99591], [1.412891, 4.238932, 3.99635], [4.238891, 4.239068, 3.99591], [5.652508, 0.000347, 5.994196], [2.825492, 2.826347, 5.994196], [0.0, -0.0, 0.0], [2.826, 2.826, 0.0], [0.0, -0.0, 3.99613], [2.826, 2.826, 3.99613], [2.825328, -0.000307, 1.998065], [0.000672, 2.825693, 1.998065], [2.826672, 0.000307, 5.994196], [-0.000672, 2.826307, 5.994196]]}}], "superlattice": {"thicknesses_A": {"KNbO₃": 22.0, "Sr₀.₅Pb₀.₅Zr₀.₇₅Sn₀.₂₅O₃": 27.4}, "atoms_held": [1, 3, 6, 8, 11, 14, 17, 20, 23, 26, 29, 31, 34, 36, 39, 42, 45, 48, 51, 53, 56, 59, 63, 66, 70, 73, 76, 79, 82, 85, 89, 92, 95, 98, 102, 105, 108, 111, 115, 118], "structure_before_relaxing_A": {"symbols": ["O", "O", "O", "O", "O", "O", "O", "O", "O", "O", "O", "O", "O", "O", "O", "O", "O", "O", "O", "O", "O", "O", "O", "O", "O", "O", "O", "O", "O", "O", "O", "O", "O", "Nb", "Nb", "Nb", "Nb", "Nb", "Nb", "Nb", "Nb", "Nb", "Nb", "Nb", "K", "K", "K", "K", "K", "K", "K", "K", "K", "K", "K", "O", "O", "O", "O", "O", "O", "O", "O", "O", "O", "O", "O", "O", "O", "O", "O", "O", "O", "O", "O", "O", "O", "O", "O", "O", "O", "O", "O", "O", "O", "O", "O", "O", "O", "O", "O", "O", "O", "O", "Zr", "Zr", "Zr", "Zr", "Zr", "Zr", "Zr", "Zr", "Zr", "Zr", "Sn", "Sn", "Sn", "Sr", "Sr", "Sr", "Pb", "Pb", "Pb", "Sr", "Sr", "Sr", "Sr", "Pb", "Pb", "Pb"], "cell": [[5.652, 0.0, 0.0], [0.0, 5.652, 0.0], [-0.145116, -0.152974, 49.40279]], "positions": [[1.267993, 1.259958, 49.40257], [1.413109, 1.412932, 7.992041], [1.413109, 1.412932, 15.984302], [4.239109, 1.413068, 7.992481], [4.239109, 1.413068, 15.984742], [1.267775, 4.085958, 49.40257], [1.412891, 4.238932, 7.992041], [1.412891, 4.238932, 15.984302], [4.238891, 4.239068, 7.992481], [4.238891, 4.239068, 15.984742], [-0.000508, -0.000347, 1.998065], [-0.000508, -0.000347, 9.990326], [-0.000508, -0.000347, 17.982587], [2.826508, 2.825653, 1.998065], [2.826508, 2.825653, 9.990326], [2.826508, 2.825653, 17.982587], [1.413109, 1.412932, 3.99635], [1.413109, 1.412932, 11.988611], [1.413109, 1.412932, 19.980872], [4.239109, 1.413068, 3.99591], [4.239109, 1.413068, 11.988171], [4.239109, 1.413068, 19.980432], [1.412891, 4.238932, 3.99635], [1.412891, 4.238932, 11.988611], [1.412891, 4.238932, 19.980872], [4.238891, 4.239068, 3.99591], [4.238891, 4.239068, 11.988171], [4.238891, 4.239068, 19.980432], [0.000508, 0.000347, 5.994196], [0.000508, 0.000347, 13.986457], [2.825492, 2.826347, 5.994196], [2.825492, 2.826347, 13.986457], [2.825492, 2.826347, 21.978718], [-0.0, -0.0, 0.0], [-0.0, -0.0, 7.992261], [-0.0, -0.0, 15.984522], [2.826, 2.826, 7.992261], [2.826, 2.826, 15.984522], [-0.0, -0.0, 3.99613], [-0.0, -0.0, 11.988391], [-0.0, -0.0, 19.980652], [2.826, 2.826, 3.99613], [2.826, 2.826, 11.988391], [2.826, 2.826, 19.980652], [2.825328, -0.000307, 1.998065], [2.825328, -0.000307, 9.990326], [2.825328, -0.000307, 17.982587], [0.000672, 2.825693, 1.998065], [0.000672, 2.825693, 9.990326], [0.000672, 2.825693, 17.982587], [2.826672, 0.000307, 5.994196], [2.826672, 0.000307, 13.986457], [-0.000672, 2.826307, 5.994196], [-0.000672, 2.826307, 13.986457], [-0.000672, 2.826307, 21.978718], [1.049824, 1.754105, 24.07903], [1.005173, 1.707036, 32.517206], [0.960522, 1.659967, 40.955382], [3.866017, 1.041161, 24.260782], [3.821366, 0.994092, 32.698958], [3.776715, 0.947023, 41.137134], [3.87718, 1.052928, 0.17252], [1.763657, 4.587305, 23.915742], [1.719006, 4.540236, 32.353918], [1.674355, 4.493167, 40.792094], [4.57985, 3.874361, 24.097494], [4.535199, 3.827292, 32.53567], [4.490548, 3.780223, 40.973846], [4.591013, 3.886128, 0.009232], [0.136026, 5.454299, 26.195077], [0.091375, 5.40723, 34.633253], [0.046724, 5.360161, 43.071429], [2.605307, 2.944324, 26.205868], [2.560656, 2.897255, 34.644044], [2.516005, 2.850186, 43.08222], [1.682174, 1.100202, 28.314968], [1.637523, 1.053133, 36.753144], [1.592872, 1.006064, 45.19132], [4.429661, 1.625577, 28.089347], [4.38501, 1.578508, 36.527523], [4.340359, 1.531439, 44.965699], [1.155362, 3.95582, 28.525353], [1.110711, 3.908751, 36.963529], [1.06606, 3.861682, 45.401705], [3.902849, 4.481195, 28.299732], [3.858198, 4.434126, 36.737908], [3.813547, 4.387057, 45.176084], [5.493647, 0.174167, 21.981447], [5.448996, 0.127098, 30.419623], [5.404345, 0.080029, 38.857799], [5.359694, 0.03296, 47.295975], [2.979716, 2.637073, 30.408832], [2.935065, 2.590004, 38.847008], [2.890414, 2.542935, 47.285184], [-0.011163, -0.011767, 24.088262], [-0.055814, -0.058836, 32.526438], [-0.100465, -0.105905, 40.964614], [2.814837, 2.814233, 24.088262], [2.770186, 2.767164, 32.526438], [2.725535, 2.720095, 40.964614], [2.826, 2.826, 0.0], [-0.033489, -0.035301, 28.30735], [-0.07814, -0.08237, 36.745526], [-0.122791, -0.129439, 45.183702], [2.792511, 2.790699, 28.30735], [2.74786, 2.74363, 36.745526], [2.703209, 2.696561, 45.183702], [2.792119, -0.02787, 26.248945], [2.747468, -0.074939, 34.687121], [2.702817, -0.122008, 43.125297], [0.056065, 2.872241, 26.179246], [0.011414, 2.825172, 34.617422], [-0.033237, 2.778103, 43.055598], [2.837555, 0.004336, 21.927579], [2.792904, -0.042733, 30.365755], [2.748253, -0.089802, 38.803931], [2.703602, -0.136871, 47.242107], [5.528958, 2.709156, 30.435454], [5.484307, 2.662087, 38.87363], [5.439656, 2.615018, 47.311806]]}, "structure_after_relaxing_A": {"symbols": ["O", "O", "O", "O", "O", "O", "O", "O", "O", "O", "O", "O", "O", "O", "O", "O", "O", "O", "O", "O", "O", "O", "O", "O", "O", "O", "O", "O", "O", "O", "O", "O", "O", "Nb", "Nb", "Nb", "Nb", "Nb", "Nb", "Nb", "Nb", "Nb", "Nb", "Nb", "K", "K", "K", "K", "K", "K", "K", "K", "K", "K", "K", "O", "O", "O", "O", "O", "O", "O", "O", "O", "O", "O", "O", "O", "O", "O", "O", "O", "O", "O", "O", "O", "O", "O", "O", "O", "O", "O", "O", "O", "O", "O", "O", "O", "O", "O", "O", "O", "O", "O", "Zr", "Zr", "Zr", "Zr", "Zr", "Zr", "Zr", "Zr", "Zr", "Zr", "Sn", "Sn", "Sn", "Sr", "Sr", "Sr", "Pb", "Pb", "Pb", "Sr", "Sr", "Sr", "Sr", "Pb", "Pb", "Pb"], "cell": [[5.652, 0.0, 0.0], [0.0, 5.652, 0.0], [-0.145116, -0.152974, 49.40279]], "positions": [[1.095709, 1.369378, 49.242923], [1.413109, 1.412932, 7.992041], [1.373197, 1.409304, 15.987556], [4.239109, 1.413068, 7.992481], [4.201162, 1.413309, 15.992747], [1.410863, 4.301487, 49.172029], [1.412891, 4.238932, 7.992041], [1.374079, 4.238738, 15.979207], [4.238891, 4.239068, 7.992481], [4.201497, 4.235298, 15.985723], [0.031957, -0.024257, 1.959901], [-0.000508, -0.000347, 9.990326], [-0.022218, -0.017602, 17.983714], [2.810421, 2.823591, 2.041241], [2.826508, 2.825653, 9.990326], [2.782187, 2.834086, 17.979229], [1.411871, 1.371678, 4.000481], [1.413109, 1.412932, 11.988611], [1.41712, 1.375012, 20.008456], [4.25104, 1.376469, 3.984082], [4.239109, 1.413068, 11.988171], [4.20856, 1.410818, 19.949145], [1.405284, 4.207115, 4.013164], [1.412891, 4.238932, 11.988611], [1.38872, 4.241767, 20.036746], [4.241192, 4.215004, 3.997664], [4.238891, 4.239068, 11.988171], [4.165004, 4.276377, 20.007679], [-0.002886, -0.007902, 5.990965], [0.000508, 0.000347, 13.986457], [2.830191, 2.806744, 6.008211], [2.825492, 2.826347, 13.986457], [2.836502, 2.74966, 21.935427], [-0.008613, 0.012104, -0.003958], [0.0, 0.0, 7.992261], [0.118369, -0.001343, 15.982167], [2.826, 2.826, 7.992261], [2.943384, 2.826793, 15.986559], [0.002154, 0.117523, 4.015058], [0.0, 0.0, 11.988391], [0.102292, 0.000542, 19.987455], [2.823627, 2.953219, 3.979764], [2.826, 2.826, 11.988391], [2.933528, 2.824294, 19.991507], [2.823017, 0.033542, 2.00417], [2.825328, -0.000307, 9.990326], [2.872153, -0.000919, 17.961361], [-0.004105, 2.849713, 1.999528], [0.000672, 2.825693, 9.990326], [0.049823, 2.823576, 17.97983], [2.827229, 0.027783, 6.007145], [2.826672, 0.000307, 13.986457], [-0.00076, 2.852811, 6.007395], [-0.000672, 2.826307, 13.986457], [0.035183, 2.837679, 22.016367], [1.095552, 1.71028, 24.191219], [1.005173, 1.707036, 32.517206], [0.960192, 1.65624, 40.950706], [3.885061, 1.063778, 24.140572], [3.821366, 0.994092, 32.698958], [3.770178, 0.941832, 41.125244], [4.110626, 1.2016, -0.07966], [1.760536, 4.588804, 23.90658], [1.719006, 4.540236, 32.353918], [1.670386, 4.490194, 40.804534], [4.52888, 3.929058, 24.186578], [4.535199, 3.827292, 32.53567], [4.485411, 3.781002, 40.970161], [4.451512, 4.11876, -0.137223], [0.126573, 5.471298, 26.197737], [0.091375, 5.40723, 34.633253], [0.026362, 5.370042, 43.074782], [2.628205, 2.947302, 26.217965], [2.560656, 2.897255, 34.644044], [2.528709, 2.827041, 43.078505], [1.686237, 1.105087, 28.310478], [1.637523, 1.053133, 36.753144], [1.609033, 0.980926, 45.189992], [4.431254, 1.629425, 28.09965], [4.38501, 1.578508, 36.527523], [4.370286, 1.565658, 45.032994], [1.161203, 3.964481, 28.534636], [1.110711, 3.908751, 36.963529], [1.009625, 3.808415, 45.343518], [3.903761, 4.489051, 28.301793], [3.858198, 4.434126, 36.737908], [3.78458, 4.410983, 45.163841], [5.543583, 0.027342, 21.926293], [5.452732, 0.130804, 30.421481], [5.404345, 0.080029, 38.857799], [5.425009, -0.060279, 47.297578], [2.978752, 2.638905, 30.412272], [2.935065, 2.590004, 38.847008], [2.85287, 2.613893, 47.242986], [0.006622, -0.009708, 24.111844], [-0.055814, -0.058836, 32.526438], [-0.105581, -0.104944, 40.963207], [2.813542, 2.831147, 24.127343], [2.770186, 2.767164, 32.526438], [2.72424, 2.716095, 40.955909], [2.819817, 2.838001, -0.054312], [-0.029818, -0.032145, 28.310794], [-0.07814, -0.08237, 36.745526], [-0.128157, -0.128424, 45.194438], [2.794846, 2.79692, 28.31442], [2.74786, 2.74363, 36.745526], [2.694676, 2.698138, 45.168043], [2.80755, -0.009694, 26.223832], [2.747468, -0.074939, 34.687121], [2.692535, -0.126382, 43.107454], [0.044945, 2.8673, 26.171651], [0.011414, 2.825172, 34.617422], [-0.039268, 2.783313, 43.059613], [2.897756, 0.025406, 21.996579], [2.792493, -0.040048, 30.362343], [2.748253, -0.089802, 38.803931], [2.68791, -0.13793, 47.279793], [5.531842, 2.711716, 30.432614], [5.484307, 2.662087, 38.87363], [5.438536, 2.653313, 47.255359]]}}, "run_times": ["r²SCAN relaxation of a strained layer in the DFT code, 4 runs (20 atoms): 16 to 89 s each on 16 vCPUs (AMD EPYC, Intel Xeon).", "r²SCAN bands and permittivity of a strained layer in the DFT code, 2 runs (20 atoms): 78 to 165 s each on 16 vCPUs (Intel Xeon).", "r²SCAN, HSE06, dielectric-dependent hybrid and spin–orbit levels of a strained layer in the DFT code, 2 runs (20 atoms): 92 to 242 s each on 16 vCPUs (AMD EPYC, Intel Xeon).", "r²SCAN relaxation of the superlattice (120 atoms): 463 s on 16 vCPUs (Intel Xeon)."]}